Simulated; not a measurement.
{"formula": "SrNiF5", "space_group": "C2/c", "property": "band gap and magnetic moments under pressure", "method": {"name": "r²SCAN+U (U = 2.4 eV on Ni), from cells of slightly less and more volume with the shape and atoms relaxed, at 0 K", "program": "dft", "known_error": "In our tests of r²SCAN on nine mostly stiff crystals without moments, the gap's dE/d ln V was on average 1.0 eV from the measured one and its dE/dP 7 meV per GPa, though a soft crystal's error per GPa can be many times that, and those tests say nothing of a magnet's slopes."}, "notes": ["The remaining notes are on the crystal's structure and ground state.", "In our tests on five chlorides and bromides, the gap in r²SCAN with a U was up to 1.5 eV too narrow. We have tested no fluoride, whose gap may be several eV too narrow.", "r²SCAN+U can choose the wrong magnetic order, or give one to a crystal that really has none."], "caution": "Some of these results are doubtful; see the notes after them.", "values": {"gap_slope_with_pressure_meV_per_GPa": null, "gap_slope_with_log_volume_eV": null, "least_direct_gap_slope_with_log_volume_eV": null, "log_moment_slope_with_log_volume": null, "hydrostatic_bulk_modulus_GPa": null}, "structure": {"cell": {"a": 9.234, "b": 6.414, "c": 7.973, "beta": 115.95}, "sites": [["Sr", "4e", 0, 0.4496, 0.25], ["Ni", "4a", 0, 0, 0], ["F", "4e", 0, 0.0619, 0.25], ["F", "8f", 0.0154, 0.2833, 0.977], ["F", "8f", 0.2134, 0.0221, 0.6105]], "relaxed_in": "r²SCAN+U (U = 2.4 eV on Ni)", "starting_structure": "a calculated one, made by putting other elements into a structure from the Materials Project or the Crystallography Open Database and relaxing it with the learned potential PET-OMat"}, "ground_state": {"method": "r²SCAN+U", "program": "dft", "energy_above_hull_meV_per_atom": 31, "band_gap_eV": 1.81, "magnetic_order": "antiferromagnetic"}, "notes_on_the_results": {"notes": ["Under pressure the structure rearranges, with atoms moving by up to 0.17 Å, so the numbers that follow may be far off, and don't count as results. With 2% less and more volume (steps of 0.02 in ln V), and the shape and atoms relaxed, in the same magnetic order, the pressure changes by +0.51 and −1.28 GPa, which is a bulk modulus of 44.7 GPa. Each 1% of volume changes a by 0.25%, b by 0.50% and c by 0.22%, and the angles too. The r²SCAN+U gap changes by +15 meV when squeezed and by −19 meV when stretched, so dE/d ln V is −0.87 eV and dE/dP is 19.5 meV per GPa. The least direct gap changes by +8 meV when squeezed and by −23 meV when stretched. Those make no single slope. The squeezed side alone gives a dE/d ln V of −0.41 eV and the stretched side −1.14, and neither counts as a result. The integral of the spin density's size, which is 0.16 μB per atom, changes by −0.48% when squeezed and by +1.05% when stretched, so d ln m/d ln V is 0.38.", "Its elastic constants didn't settle whether the structure is mechanically stable, and these results are for it with its symmetry kept.", "The remaining notes are on the crystal's structure and ground state.", "The crystal lies 31 meV per atom above another structure of this formula, one built by analogy with a form of BaMnF₅, in space group P2_12_12_1."]}, "run_times": {"this_property": ["r²SCAN+U relaxation in a fixed cell, 9 runs (14 atoms, 189 k-points, spin-polarised): from 54 s (4 steps) to 96 s (6 steps) on 16 vCPUs (AMD EPYC), summing to 10 min.", "r²SCAN+U single point with band energies, 3 runs (14 atoms, 189 k-points, spin-polarised): from 30 s (bands at 99 k-points) to 39 s (bands at 81 k-points) on 16 vCPUs (AMD EPYC), summing to 1.8 min.", "Together these used 3.2 vCPU-hours."]}}